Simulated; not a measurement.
{"subject": "Segregation of Ta to the coincidence interface of Ir(111) with Si-terminated 3C-SiC(111)", "series": ["Guests at the coincidence interface of Ir(111) with Si-terminated 3C-SiC(111), in which the guest changes", "Ta at the interfaces of Ir (fcc), in which the other material or the faces that meet changes"], "method": "Plane-wave PAW r²SCAN, at a cutoff of 570 eV, with no spin–orbit coupling, zero-point energy or entropy. The periodic cell has 144 sites and one guest for every 0.77 nm² of the interface, 9.4 Å from its images. Its size is fixed, and its second interface, whose atoms are held, is 13.2 Å away across the Ir. The learned potential PET-MAD proposed forms at the interface from 19 starts. r²SCAN relaxed 4 of those forms, mostly the likeliest to be lowest. The perfect crystal, in a cell of 108 sites, was searched likewise. The starts had the guest both on sites and in holes, and an atom that it replaces goes to the perfect crystal. A guest beside a vacancy wasn't tried, and a large one may lie lower there. Nor was it tried on the sites of the SiC or inside that, where it may lie lower. Relaxations ran to 0.015 eV/Å, looser than the program's default, on 6 k-points with a Gaussian smearing of 0.25 eV. Each energy is a single point on 31 k-points, at a smearing of 0.15 eV, with a search for lower electronic states, extrapolated to no smearing. In those the program solves a few k-points and interpolates to the rest, which isn't its default, and the search's trials take a coarser mesh. The other cells' meshes are about as dense. The other methods are such single points on r²SCAN's lowest structures, scaled to their own volume of Ir: PBEsol (390 eV, lengths × 0.9959) and RPBE (390 eV, lengths × 1.011). Neighbours are an element's atoms up to 1.25 times as far as its nearest. A segregation energy is a form's energy less that of the guest's lowest form in the perfect crystal, so a negative one means that the interface binds it. Whether the guest would dissolve or precipitate isn't tested.", "known_errors": "In our tests on 6 cases at interfaces, twice the area moved the lowest segregation energy by 0.04 eV on average (8% of the mean size, and at most 0.11 eV), and the change in the work of separation by 0.07 eV on average (8% of the mean size, and at most 0.18 eV). Harder searches on other potentials found a form over 0.05 eV lower, in the bulk or at the interface, in none of 20 random cases, and on the faces in 4 of 20. None of those tests had a compound wire or SiO2. ", "lab_check": "Too few measurements could be compared to pass or fail our segregation energies at interfaces. Against the only one, a loosely measured enthalpy at Al's interface with Al₂O₃, r²SCAN bound the guest too weakly, by 57% of the measured size.", "clean_interface": {"method": "r²SCAN", "surface_cells_of_wire_and_partner": [4, 3], "angle_between_their_shortest_lattice_vectors_deg": 30.0, "wire_strain_percent": 0, "partner_principal_strains_percent": [1.9, 1.9], "wire_thickness_A": 13.2, "partner_thickness_A": 10.3, "wire_atoms_in_a_full_layer": 12, "wire_atoms_added_at_the_interface": 0, "wires_outer_layers": [{"atoms": 12, "spacing_from_the_partners_first_layer_A": 2.29}], "pairs_across_the_interface": {"Ir-C": {"shortest_A": 2.82}, "Ir-Si": {"shortest_A": 2.41, "within_3.02_A": {"pairs_per_nm2": 23.4, "mean_A": 2.69}}}, "work_of_separation_J_m2": 4.42, "work_of_parting_one_layer_within_the_wire_J_m2": 4.22, "found_by": "learned potentials' searches over translations and the number of the wire's atoms, with the lowest forms relaxed in r²SCAN. The orientation and termination were chosen, and the interface was kept sharp."}, "in_the_perfect_crystal": [{"form": "in place of Ir", "r²SCAN": {"site_without_the_guest": {"neighbours": "12 Ir at a mean 2.72 Å", "Voronoi_volume_A3": 14.2}, "guest_to_neighbours_A": {"Ir": [2.72, 2.72, 2.72, 2.72, 2.72, 2.72, 2.72, 2.72, 2.72, 2.72, 2.72, 2.72]}, "guest_Voronoi_volume_A3": 14.2, "largest_move_of_the_host_A": 0.03, "guest_Bader_charge_e": 1.77, "guest_Hirshfeld_moment_muB": 0.0}, "PBEsol": {"guest_Hirshfeld_moment_muB": 0.0}, "RPBE": {"guest_Hirshfeld_moment_muB": 0.0}}], "at_the_interface": [{"form": "in place of Ir, 1.1 Å from the plane (the roomiest site)", "such_places_per_nm2": 3.91, "r²SCAN": {"site_without_the_guest": {"neighbours": "9 Ir at a mean 2.71 Å, 1 C at a mean 2.82 Å and 3 Si at a mean 2.97 Å", "Voronoi_volume_A3": 14.8}, "guest_to_neighbours_A": {"C": [2.54], "Ir": [2.67, 2.67, 2.67, 2.79, 2.79, 2.79, 2.81, 2.81, 2.81], "Si": [2.88, 2.88, 2.88]}, "guest_Voronoi_volume_A3": 14.8, "largest_move_of_the_host_A": 0.1, "guest_Bader_charge_e": 1.75, "guest_Hirshfeld_moment_muB": 0.0, "segregation_energy_eV": -0.18}, "PBEsol": {"guest_Hirshfeld_moment_muB": 0.0}, "RPBE": {"guest_Hirshfeld_moment_muB": 0.0}}, {"form": "in place of Ir, 3.4 Å from the plane (the tightest site)", "such_places_per_nm2": 11.72, "r²SCAN": {"site_without_the_guest": {"neighbours": "12 Ir at a mean 2.71 Å", "Voronoi_volume_A3": 14.2}, "guest_to_neighbours_A": {"Ir": [2.66, 2.68, 2.69, 2.71, 2.71, 2.72, 2.73, 2.73, 2.74, 2.75, 2.76, 2.77]}, "guest_Voronoi_volume_A3": 14.2, "largest_move_of_the_host_A": 0.05, "guest_Bader_charge_e": 1.77, "guest_Hirshfeld_moment_muB": 0.0, "segregation_energy_eV": -0.09}}, {"form": "in place of Ir, 3.4 Å from the plane", "such_places_per_nm2": 3.91, "r²SCAN": {"site_without_the_guest": {"neighbours": "12 Ir at a mean 2.72 Å", "Voronoi_volume_A3": 14.2}, "guest_to_neighbours_A": {"Ir": [2.69, 2.69, 2.69, 2.71, 2.71, 2.71, 2.72, 2.72, 2.72, 2.79, 2.79, 2.79]}, "guest_Voronoi_volume_A3": 14.3, "largest_move_of_the_host_A": 0.06, "guest_Bader_charge_e": 1.76, "guest_Hirshfeld_moment_muB": 0.0, "segregation_energy_eV": 0.12}}, {"form": "in place of Ir, 1.1 Å from the plane", "such_places_per_nm2": 11.72, "r²SCAN": {"site_without_the_guest": {"neighbours": "1 Si at a mean 2.41 Å and 9 Ir at a mean 2.72 Å", "Voronoi_volume_A3": 14.8}, "guest_to_neighbours_A": {"Ir": [2.63, 2.65, 2.66, 2.67, 2.68, 2.68, 2.74, 2.79, 2.79], "Si": [2.71, 3.29, 3.29], "C": [3.4, 3.41, 3.88, 4.19]}, "guest_Voronoi_volume_A3": 15.1, "largest_move_of_the_host_A": 0.26, "guest_Bader_charge_e": 1.63, "guest_Hirshfeld_moment_muB": 0.0, "segregation_energy_eV": 1.48}}], "lowest_form": {"segregation_energy_eV": {"r²SCAN": -0.18, "PBEsol": -0.28, "RPBE": -0.15}, "agreement": "The methods agree on the sign. In r²SCAN, PBEsol and RPBE the interface binds the guest. They span 0.13 eV, or 46% of the largest."}, "cohesion": {"method": "The cell is parted between its two materials by 13 Å of vacuum, with a dipole correction, and relaxed. The change in the work of separation is the guest's energy on the faces less that in its lowest form at the interface (Rice and Wang's measure), so a positive one strengthens it and a negative one embrittles it. This is ideal brittle parting, with no plasticity, and it matters only as far as the guest gathers there. r²SCAN relaxed 3 of the potential's forms on the faces. The two materials stay joined at the cell's second interface.", "lab_check": "This sort missed its lab check, of the sign of a guest's effect on adhesion. With the guest in the lowest form that counted on either face, r²SCAN (in some cases r²SCAN+rVV10) had the right sign in 12 of 13 cases where it lowers a measured adhesion, and in 6 of 11 where it raises one (3 of 11 before we found values on oxides' faces unsound, and stopped counting them). With the guest kept on the wire's face those were 9 of 13 and 9 of 11. Most of the measurements are loose, and a bare face can be far more reactive than a real one.", "doubts": ["Some of these results are doubtful; see the notes after them."], "with_the_guest_on_the_face_of_the_wire": {"form": "in place of Ir, 2.1 Å beneath the outermost plane of the face of Ir", "r²SCAN": {"site_without_the_guest": {"neighbours": "12 Ir at a mean 2.71 Å", "Voronoi_volume_A3": 14.0}, "guest_to_neighbours_A": {"Ir": [2.64, 2.65, 2.65, 2.7, 2.7, 2.71, 2.71, 2.71, 2.71, 2.77, 2.77, 2.78]}, "guest_Voronoi_volume_A3": 14.0, "largest_move_of_the_host_A": 0.05, "guest_Bader_charge_e": 1.81, "guest_Hirshfeld_moment_muB": 0.0, "change_in_work_function_eV": -0.08, "segregation_energy_eV": -0.47}, "PBEsol": {"guest_Hirshfeld_moment_muB": 0.0}, "RPBE": {"guest_Hirshfeld_moment_muB": 0.0}, "change_in_work_of_separation_eV_per_guest": {"r²SCAN": -0.29, "PBEsol": -0.14, "RPBE": -0.26}, "at_this_coverage": {"r²SCAN": {"J_m2": -0.06, "percent_of_the_clean_work": -1.4}}, "agreement": "The methods agree on the sign. In r²SCAN, PBEsol and RPBE it lowers the work of separation of the interface. They span 0.15 eV, or 52% of the largest."}, "with_the_guest_on_the_face_of_the_other_material": {"form": "added, 1.7 Å beyond the outermost plane of the face of SiC", "r²SCAN": {"guest_to_neighbours_A": {"C": [2.37], "Si": [2.49, 2.49, 2.49]}, "largest_move_of_the_host_A": 0.06, "guest_Bader_charge_e": 0.65, "guest_Hirshfeld_moment_muB": 1.49, "change_in_work_function_eV": -1.25, "segregation_energy_eV": 3.82}, "PBEsol": {"guest_Hirshfeld_moment_muB": 1.24}, "RPBE": {"guest_Hirshfeld_moment_muB": 1.42}, "change_in_work_of_separation_eV_per_guest": {"r²SCAN": 4.0, "PBEsol": 3.88, "RPBE": 3.62}, "at_this_coverage": {"r²SCAN": {"J_m2": 0.83, "percent_of_the_clean_work": 18.9}}, "agreement": "The methods agree on the sign. In r²SCAN, PBEsol and RPBE it raises the work of this parting, which isn't the easiest. They span 0.38 eV, or 9% of the largest."}, "notes_on_the_results": {"doubts": ["In r²SCAN, PBEsol and RPBE, on the faces, the cell without the guest is magnetic, and the guest can change its moments.", "The clean Ir parts more easily within itself, so this isn't where the joint would break, and its own atoms may also gain by staying on the other face."]}}, "structure": {"about": "The lowest form at the interface, relaxed in r²SCAN, in Å, from the guest outwards. The interface is normal to z.", "cell": [[8.156, 4.709, 0.0], [-8.156, 4.709, 0.0], [0.0, 0.0, 23.485]], "atoms": "Ta 0.00 0.00 0.00; C 0.00 0.00 2.54; Ir -1.34 -2.30 -0.18; Ir -1.32 2.32 -0.18; Ir 2.67 -0.02 -0.17; Ir -2.79 -0.01 -0.18; Ir 1.38 2.42 -0.18; Ir 1.41 -2.41 -0.18; Ir 1.34 0.77 -2.35; Ir -1.34 0.77 -2.35; Ir 0.01 -1.55 -2.35; Si -0.97 1.69 2.12; Si -0.98 -1.68 2.12; Si 1.95 0.00 2.12; Ir -2.72 -1.57 -2.39; Ir 0.00 3.14 -2.39; Ir 2.72 -1.57 -2.39; Si -3.55 0.00 2.11; Si 1.77 3.07 2.11; Si 1.78 -3.07 2.11; C -2.72 1.57 2.83; C 2.72 1.57 2.83; C 0.00 -3.15 2.83; C 0.00 3.15 2.84; C -2.73 -1.57 2.84; C 2.72 -1.58 2.84; Si 0.00 0.00 4.59; Ir 4.10 2.31 -0.17; Ir 4.11 -2.31 -0.17; Ir -1.36 -3.92 -2.38; Ir -2.71 3.14 -2.38; Ir 4.07 0.78 -2.38; Ir -4.08 0.79 -2.38; Ir 0.01 1.57 -4.59; Ir 1.36 -0.79 -4.59; Ir -1.36 -0.78 -4.59; Si 4.49 -1.64 2.11; Si 4.49 1.64 2.11; Ir -5.44 0.00 -0.17; Ir 5.44 0.00 -0.17; C 0.90 1.56 5.26; C -1.80 0.00 5.26; C 0.90 -1.56 5.26; Ir -2.73 1.58 -4.60; Ir 2.73 1.58 -4.60; Ir 0.00 -3.16 -4.60; Si 2.72 1.57 4.68; Si -2.72 1.57 4.68; Si 0.00 -3.14 4.68; Si 0.00 3.14 4.69; Si -2.72 -1.57 4.69; Si 2.72 -1.57 4.69; C 5.44 0.00 2.64; C -5.44 0.00 2.65; Ir -5.43 -1.57 -2.39; Ir 4.07 -0.77 -4.61; Ir -2.70 -3.14 -4.61; Ir -1.37 3.91 -4.61; Ir -4.07 -0.79 -4.61; Ir 1.36 3.92 -4.61; Ir 2.72 -3.14 -4.61; C -1.82 3.15 5.28; C 3.63 0.00 5.28; C -1.81 -3.15 5.28; Ir 0.00 0.00 -6.79; C -4.53 1.56 5.28; Si -5.44 0.00 4.62; Si 5.44 0.00 4.62; C -4.54 -1.56 5.28; Ir -6.80 0.78 -2.39; Ir 1.35 2.35 -6.83; Ir -2.71 0.00 -6.83; Ir 1.36 -2.35 -6.84; Ir 2.72 0.00 -6.83; Ir -1.36 -2.35 -6.83; Ir -1.36 2.35 -6.84; Si 0.90 1.56 7.16; Si -1.80 0.00 7.16; Si 0.90 -1.56 7.16; Si 7.33 0.00 2.11; C -0.90 1.57 7.78; C 1.81 -0.01 7.78; C -0.91 -1.56 7.78; Si 3.63 0.00 7.17; Si -1.82 3.14 7.17; Si -1.82 -3.15 7.17; Ir 8.11 0.00 -0.17; Ir 0.00 4.71 -6.82; Ir -4.08 -2.35 -6.82; Ir -4.08 2.35 -6.82; C 1.80 3.14 7.78; C -3.63 -0.01 7.78; C 1.82 -3.14 7.78; Si -4.53 1.56 7.17; Si -4.54 -1.57 7.17; Ir 5.44 0.00 -6.80; Ir -5.44 0.00 -6.81; C -7.24 0.00 5.28; C 4.52 -1.56 7.78; C 4.54 1.57 7.78; Ir -1.35 0.78 -9.02; Ir -0.01 -1.56 -9.02; Ir 1.35 0.77 -9.02; Ir 0.00 3.14 -9.09; Ir 2.72 -1.57 -9.09; Ir -2.72 -1.57 -9.09; Si -0.92 1.57 9.68; Si 1.82 0.01 9.68; Si -0.90 -1.58 9.68; Ir -4.08 0.78 -9.03; Ir 4.09 0.78 -9.03; Si -7.24 0.00 7.17; C 0.00 0.00 10.32; Si 1.82 3.13 9.68; Si 1.80 -3.14 9.68; Si -3.62 0.01 9.68; C 7.25 -0.01 7.78; Ir 5.43 -1.56 -9.03; Ir -5.44 -1.56 -9.03; C 2.72 1.57 10.20; C -2.72 1.57 10.20; C 0.00 -3.14 10.20; C 0.00 3.14 10.28; C 2.72 -1.57 10.28; C -2.72 -1.57 10.28; Si 4.52 1.57 9.68; Si 4.54 -1.58 9.68; Ir -6.79 0.78 -9.03; Ir 6.79 0.77 -9.03; Ir -0.01 1.58 -11.24; Ir 1.38 -0.78 -11.24; Ir -1.37 -0.80 -11.24; Ir 2.72 1.57 -11.20; Ir -2.72 1.57 -11.20; Ir 0.00 -3.14 -11.20; C 5.44 0.00 10.32; C -5.44 0.00 10.32; Ir 1.35 3.90 -11.24; Ir 2.70 -3.13 -11.24; Ir -4.06 -0.78 -11.24; Ir -1.34 3.93 -11.24; Ir 4.07 -0.80 -11.24; Ir -2.73 -3.13 -11.24; Si 7.26 0.01 9.68"}, "run_times": ["relaxations with the learned potential PET-MAD, which propose the guest's sites, 3 runs (108 to 144 atoms): 173 to 407 s each on 16 vCPUs (AMD EPYC).", "r²SCAN relaxation, 10 runs (108 to 144 atoms): 135 to 1,988 s each on 8 vCPUs (AMD EPYC, Intel Xeon).", "r²SCAN single point, with a search for lower electronic states, in the DFT code, 5 runs (108 to 144 atoms): 302 to 1,191 s each on 16 vCPUs (AMD EPYC, Intel Xeon).", "r²SCAN single point, with a search for lower electronic states, in the DFT code, 3 runs (108 to 144 atoms): 43 to 105 s each on one H200.", "PBEsol stresses of the perfect crystal, for its lattice, in the DFT code (1 atoms): 5 s on 16 vCPUs (AMD EPYC).", "PBEsol single point, with a search for lower electronic states, in the DFT code, 2 runs (108 to 144 atoms): 117 to 351 s each on 16 vCPUs (AMD EPYC, Intel Xeon 6975P-C).", "PBEsol single point, with a search for lower electronic states, in the DFT code, 3 runs (108 to 144 atoms): 19 to 70 s each on one H200.", "RPBE stresses of the perfect crystal, for its lattice, in the DFT code (1 atoms): 5 s on 16 vCPUs (AMD EPYC).", "RPBE single point, with a search for lower electronic states, in the DFT code, 2 runs (108 to 144 atoms): 118 to 292 s each on 16 vCPUs (Intel Xeon).", "RPBE single point, with a search for lower electronic states, in the DFT code, 3 runs (108 to 144 atoms): 21 to 59 s each on one H200.", "r²SCAN relaxation, 5 runs (144 to 145 atoms): 884 to 2,404 s each on 16 vCPUs (AMD EPYC, Intel Xeon, Intel Xeon 6975P-C).", "r²SCAN single point, with a search for lower electronic states, in the DFT code, 3 runs (144 to 145 atoms): 83 to 166 s each on one H100.", "PBEsol single point, with a search for lower electronic states, in the DFT code, 3 runs (144 to 145 atoms): 44 to 92 s each on one H100.", "RPBE single point, with a search for lower electronic states, in the DFT code, 3 runs (144 to 145 atoms): 46 to 70 s each on one H100."]}